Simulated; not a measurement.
{"formula": "Ra2La2Mn4O11", "space_group": "Cmmm", "property": "effective masses", "method": {"name": "r²SCAN+U without spin–orbit coupling or phonons, as the bare bands' conductivity masses, averaged over each edge's carriers at 300 K", "program": "The DFT code and BoltzTraP2 26.3.1", "known_error": "We have no test on magnets, whose masses depend strongly on the functional and the U."}, "notes": ["A carrier's mass is the harmonic mean over directions.", "The distance to the next band is the least at one k-point, among the states within 0.1 eV of the edge.", "The moments are held in their order, which a real crystal may have lost at 300 K. Another order, even of nearly the same energy, can halve or double a heavy mass.", "Values are capped at 50 mₑ. A heavier mass is only rough, and the interpolation's noise can make it far too light.", "These masses can depend strongly on the U, and with the same U two codes differed by a quarter in one of our tests. Real carriers in such a crystal may hop as small polarons, which are left out.", "The remaining notes are on the crystal's structure and ground state.", "Nearly all the compounds of Ra from which the hull is built are copies of like elements' compounds, so a missing competing phase is likelier than usual.", "In our tests on oxides, the gap in r²SCAN with a U missed measured ones by 0.5 eV on average, and was about as often too wide as too narrow.", "r²SCAN+U can choose the wrong magnetic order, or give one to a crystal that really has none."], "caution": "Some of these results are doubtful; see the notes after them.", "values": {"electron_mass_mₑ": 0.63, "electron_masses_by_direction_mₑ": {"along c": 0.23, "along a": 2.2, "along b": 41}, "electron_density_of_states_mass_mₑ": 1.3, "effective_density_of_conduction_states_at_300_K_per_cm3": 3.9e+19, "distance_to_the_next_conduction_band_of_its_spin_eV": 0.22, "hole_mass_mₑ": 0.84, "hole_masses_by_direction_mₑ": {"along a": 0.3, "along c": 4.6, "along b": "over 50"}, "hole_density_of_states_mass_mₑ": 5.0, "effective_density_of_valence_states_at_300_K_per_cm3": 2.8e+20, "distance_to_the_next_valence_band_of_its_spin_eV": 0.0}, "structure": {"cell": {"a": 8.299, "b": 15.607, "c": 3.893}, "sites": [["Ra", "4e", 0.25, 0.25, 0], ["La", "4g", 0.2672, 0, 0], ["Mn", "4j", 0, 0.1185, 0.5], ["Mn", "4j", 0, 0.3761, 0.5], ["O", "2c", 0.5, 0, 0.5], ["O", "4i", 0, 0.0944, 0], ["O", "4i", 0, 0.3848, 0], ["O", "4j", 0, 0.2544, 0.5], ["O", "8q", 0.2285, 0.1047, 0.5]], "relaxed_in": "r²SCAN+U (U = 1.7 eV on Mn)", "starting_structure": "a guess, made by putting other elements into another crystal's structure, with its cell estimated from like compounds, by learned potentials and a fit to DFT's volumes"}, "ground_state": {"method": "r²SCAN+U", "program": "dft", "energy_above_hull_meV_per_atom": 0, "magnetic_order": "antiferromagnetic"}, "notes_on_the_results": {"notes": ["Holes: 0.30 mₑ along a, 4.61 along c and 250 along b, with a harmonic mean of 0.84. Their density-of-states mass, with all bands and valleys, is 5.00 mₑ. Two bands of one spin meet at the edge, to within 5 meV.", "The gap of these bands, 0.35 eV, is well under HSE06's, 1.64, but HSE06 can overstate the gaps of such compounds, so either may be the nearer.", "The real crystal may be a metal, without these band edges.", "The magnetic cell is twice as large as the crystal's primitive cell. That folds the bands, so the next band can be the same one, brought from another wavevector."]}, "run_times": {"this_property": ["r²SCAN+U single point with band energies, 9 runs (38 atoms, 96 k-points, spin-polarised): from 66 s (bands at 1 k-point) to 8.8 min (bands at 245 k-points) on 16 vCPUs (Intel Xeon), summing to 48 min.", "BoltzTraP2, band interpolation and Boltzmann transport (38 atoms, 8 bands, 656 irreducible k-points): 10 s on 4 vCPUs (AMD EPYC).", "Together these used 13 vCPU-hours."]}}